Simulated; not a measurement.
{"formula": "BaPt4Si4", "space_group": "I4/m", "property": "surface energy and work function", "of": {"face": "(1 1 0)", "termination": "half a plane of Ba, with Pt at 0.91 Å beneath it as cut"}, "method": {"name": "r²SCAN on a slab", "program": "dft", "known_error": "In our r²SCAN tests, work functions were 0.2 eV too low on average and up to 0.7 (37 faces of 16 crystals), and five elements' mean surface energies within 21% of measurement; compounds' are untested."}, "notes": ["The surface stress is rough: in our test on one face of a metal, it went from 0.8 to 1.9 N/m with the mesh and the thickness.", "The cut leaves half of one plane on each side, and a face that ends in a whole plane can have very different values.", "The cut breaks 21.7 Ba–Pt (3.28 to 3.78 Å), 7.2 Ba–Si (3.46 Å), 7.2 Pt–Pt (2.94 Å) and 7.2 Pt–Si (2.52 Å) bonds per nm², for the two new faces together.", "The slab is bare and stoichiometric. A learned potential (PET-OMat) chose its cut and starting positions, from which r²SCAN relaxed it, with its middle held. A reconstruction may have been missed, and no other thickness was tried.", "The values leave out spin–orbit coupling."], "structure": {"cell": {"a": 8.508, "c": 4.6}, "sites": [["Ba", "2a", 0, 0, 0], ["Pt", "8h", 0.1871, 0.3375, 0], ["Si", "8h", 0.1203, 0.6114, 0]], "relaxed_in": "r²SCAN", "starting_structure": "a calculated one, made by putting other elements into a structure from the Materials Project or the Crystallography Open Database and relaxing it with the learned potential PET-OMat", "slab": {"atoms": 54, "thickness_A": 18.0, "surface_cell": {"a": 6.44, "b": 9.15, "gamma": 69.8}}}, "values": {"surface_energy_J_per_m2": 1.11, "work_function_eV": 2.45, "tensile_surface_stress_averaged_over_directions_N_per_m": -0.1, "outer_atoms_move_out_from_slab_middle_A": {"Ba": -0.08}}, "ground_state": {"method": "r²SCAN", "program": "dft", "energy_above_hull_meV_per_atom": 5, "magnetic_order": "none"}, "notes_on_the_results": {"notes": ["Another cut of this face gives 1.07 J/m², as the mean of its two sides.", "The remaining notes are on the crystal's structure and ground state.", "The crystal's relaxation began in space group I4 with 9 atoms in the primitive cell, and ended within 0.03 Å of the higher symmetry of space group I4/m."]}, "run_times": {"this_property": ["The learned potential PET-OMat, first guess at the structure, which DFT may not use (9 atoms): 9 s on 4 vCPUs (AMD EPYC).", "The learned potential PET-OMat, screening and relaxations of candidate slabs, 3 runs (at most 112 atoms): from 91 s (1 face) to 5.4 min (13 faces) on 16 vCPUs (Intel Xeon), summing to 8.8 min.", "r²SCAN relaxation in a fixed cell, 3 runs (cell with vacuum): from 50 s (36 atoms, 24 k-points, 5 steps) to 2.8 min (54 atoms, 20 k-points, 10 steps) on 16 vCPUs, summing to 5.8 min.", "r²SCAN relaxation in a fixed cell (27 atoms, 40 k-points, cell with vacuum, 11 steps): 9.7 min on 4 vCPUs (Intel Xeon Platinum 8375C).", "r²SCAN single point, 3 runs: from 67 s (9 atoms, 1,200 k-points) to 2.8 min (36 atoms, 48 k-points, cell with vacuum) on 4 vCPUs, summing to 5.9 min.", "r²SCAN single point, 4 runs: from 75 s (18 atoms, 672 k-points) to 2.0 min (54 atoms, 42 k-points, cell with vacuum) on 16 vCPUs, summing to 7.0 min.", "r²SCAN single point (27 atoms, 84 k-points, cell with vacuum): 4 s on one H100 GPU.", "r²SCAN relaxation in a fixed cell (27 atoms, 64 k-points, cell with vacuum, 6 steps): 53 s on 16 vCPUs (AMD EPYC).", "r²SCAN single point, 2 runs: 40 s (9 atoms, 1,584 k-points) and 66 s (27 atoms, 144 k-points, cell with vacuum) on 16 vCPUs (AMD EPYC).", "Together these used 7.5 vCPU-hours and 4 s of an H100.", "These runs were for 5 cuts of its faces together."]}}